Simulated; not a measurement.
{"formula": "Y5RhAg4", "space_group": "P4/mmm", "property": "Bader charges", "method": {"name": "r²SCAN, with Bader's analysis of the density", "program": "our DFT code", "known_error": "In our tests on over 100 crystals, our DFT code's and VASP's mean charges of an element differed by 0.01 e in the median, and by about 0.3 e at most, in perchlorates, where our DFT code's match a calculation with all the electrons."}, "notes": ["Sites are numbered by element in the order of the structure's list, and are given only where an element's atoms differ by 0.05 e or more.", "A Bader charge is not an oxidation state: in a salt it's usually smaller, and in an alloy it also counts how the atoms share the space.", "Our own script averages the atoms' charges, and gives any maximum of the density on a bond between two like atoms of a non-metal or metalloid to those atoms.", "Electrons between the atoms, as in an electride, count as an atom's unless the density has a maximum there."], "structure": {"cell": {"a": 3.559, "c": 18.147}, "sites": [["Y", "1a", 0, 0, 0], ["Y", "2g", 0, 0, 0.2044], ["Y", "2g", 0, 0, 0.4097], ["Rh", "1d", 0.5, 0.5, 0.5], ["Ag", "2h", 0.5, 0.5, 0.1013], ["Ag", "2h", 0.5, 0.5, 0.3064]], "relaxed_in": "r²SCAN", "starting_structure": "a calculated one from the Alexandria database"}, "values": {"mean_charges_e": {"Y": 1.6, "Rh": -1.87, "Ag": -1.53}, "charges_of_unlike_sites_e": {"Ag1": -1.58, "Ag2": -1.48}, "mean_basin_volumes_Å3": {"Y": 16.6, "Rh": 28.3, "Ag": 29.6}}, "ground_state": {"method": "r²SCAN", "program": "our DFT code", "energy_above_hull_meV_per_atom": 8, "magnetic_order": "none"}, "run_times": {"this_property": ["Our DFT code, r²SCAN single point with Bader charges (10 atoms, 392 k-points): 35 s on 4 vCPUs (AMD EPYC)."]}}